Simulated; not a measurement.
{"fragment": "SiClI3", "formula": "SiClI3", "face": "CoSi₂(110)", "about": "Part of a network of reactions for the thermal atomic layer deposition of CoSi2 on itself. The slab was cut from the crystal at rev-vdW-DF2's lattice (a = 5.349 Å), and is 7.6 Å thick, with its lowest 60% of atoms held and Co and Si outermost. In rev-vdW-DF2 its surface energy is 16% above that of the lowest face that was tried, (111), at chemical potentials midway between those of the film's equilibria with its two neighbouring solids. In rev-vdW-DF2's tests of this slab with Cl, CO and an adatom, a finer k-mesh than the energies' moved an energy of adsorption by up to 0.03 eV (1.8%), a wider cell (where the site was the same) by 0.02 eV (1.3%), and more held layers by 0.03 eV (1.8%), where the percentages are of those energies' mean size.", "method": "Plane-wave PAW DFT. rev-vdW-DF2 made the structures and vibrations, from starts that learned potentials proposed, and r²SCAN+rVV10, optB88-vdW and RPBE are single points on those structures. optB88-vdW is close kin to rev-vdW-DF2, so their agreement shows little, and RPBE has no dispersion, so it binds large fragments too weakly. A star marks what is adsorbed. Each fragment is alone in its cell on a clean face, where a film that grows is crowded and rough. Energies are electronic, with no zero-point energy unless they say so. The slab is Co30Si60, with its lowest 54 atoms held, in a cell of 1.21 nm² by 27.5 Å, with a dipole correction. Its k-mesh is 2×2 shifted for structures and 3×3 shifted for energies, which are extrapolated from a Gaussian smearing of 0.2 eV. Each energy had a search for lower electronic states. rev-vdW-DF2's also tested for a magnet, and the other methods have spin only where it found one. Free molecules and solids were relaxed in rev-vdW-DF2 too, in cells and meshes of their own, and each method has one cutoff for them and the slab. Atoms count as bonded within 1.22 times the sum of their covalent radii plus 0.1 Å, and hollows of different stacking aren't told apart. Wavenumbers are with the slab held still, so by the reduced mass the stretch of a bond to one of its atoms is too low, by up to about half where that atom is much the lighter.", "search": "The learned potential PET-MAD relaxed 112 starts, which were made by bringing the free molecule down onto the face, so a form that lies behind a barrier isn't among them. It then tried 96 changes to the lowest. Another learned potential relaxed 144 more starts. DFT relaxed 5 of the proposed structures.", "known_errors": ["Against 9 binding energies of H, O and small molecules on Ru, Rh and Ir, derived from measurements, the mean absolute error was 0.33 eV (29% of the mean size) in rev-vdW-DF2, 0.49 (43%) in r²SCAN+rVV10, 0.33 (29%) in optB88-vdW and 0.29 (25%) in RPBE. In rev-vdW-DF2, all of them were too strong. RPBE's error is mostly that of NH₃ and two alkanes, which it binds too weakly or not at all. In rev-vdW-DF2, 7 differences between them of over 0.2 eV (0.61 on average) were 25% off, and 100% had the right sign. So rev-vdW-DF2 missed our pass mark (0.2 eV and 25%, with differences under 50% off and 85% right in sign). Trends between faces are barely tested. No measured case had a halogen, a precursor or a large ligand, or was on Mo or a compound.", "A random 75 early fragments were searched again, about three times as hard and from another seed. In rev-vdW-DF2 that found a state over 0.1 eV lower (3% of a mean formation energy) in 6 of them, by at most 0.8 eV. The larger ones among them had had about 50 to 65 starts on PET-MAD, where later ones have 112."], "adsorption_energy_eV": {"reaction": "SiClI3(g) → SiClI3*", "rev-vdW-DF2": -1.15, "r²SCAN+rVV10": -1.24, "optB88-vdW": -1.2, "RPBE": 0.17, "range": "1.41 eV, 150% of their mean size (0.09 eV without RPBE)", "signs": "differ, but only by RPBE's"}, "formation_energy_eV": {"reaction": "HCl(g) + SiH4(g) + 3 HI(g) → SiClI3* + 4 H2(g)", "rev-vdW-DF2": -3.9, "r²SCAN+rVV10": -4.1, "optB88-vdW": -4.03, "RPBE": -2.23, "range": "1.87 eV, 52% of their mean size (0.20 eV without RPBE)", "signs": "agree"}, "desorption": {"about": "Whole, by detailed balance with an ideal gas, assuming that every collision sticks with no barrier, on 15 sites a nm². It may react sooner. The adsorbate's atoms vibrate harmonically on a rigid slab, with imaginary modes and those under 50 cm⁻¹ raised to that, which understates the entropy of what is loosely bound.", "°C": [200, 300, 400], "rev-vdW-DF2_zero_point_change_on_adsorbing_eV": 0.01, "free_energy_of_adsorption_at_10_Pa_eV": {"rev-vdW-DF2": [0.2, 0.46, 0.73], "r²SCAN+rVV10": [0.1, 0.37, 0.63], "optB88-vdW": [0.14, 0.41, 0.67]}, "log10_rate_constant_per_s": {"rev-vdW-DF2": [5.7, 7.6, 9.0], "r²SCAN+rVV10": [4.7, 6.8, 8.2], "optB88-vdW": [5.1, 7.2, 8.6], "range": [1.0, 0.8, 0.8]}, "unbound_at_this_structure_or_too_weakly_bound_for_a_rate_in": ["RPBE"]}, "in_rev-vdW-DF2": {"bonded": "I to 1 Co (×2)", "bonds_to_the_slab_Å": {"I3–Co(s)": [2.66], "I5–Co(s)": [2.67]}, "own_bonds_Å": {"Cl1–Si2": 2.06, "Si2–I3": 2.53, "Si2–I4": 2.48, "Si2–I5": 2.53}, "bader_charge_e": 0.07, "bader_charges_e": {"Cl1": -0.71, "Si2": 1.6, "I3": -0.25, "I4": -0.33, "I5": -0.25}, "work_function_eV": {"clean": 5.09, "with_it": 4.5}, "d_band_centre_of_the_bonded_atoms_when_clean_eV": -1.17, "largest_move_of_a_slab_atom_Å": 0.22, "wavenumbers_cm-1": "15 22 26 36 54 63 69 76 96 99 107 151 331 354 526", "poses_and_their_eV_above_it_on_the_structures_mesh": [["I to 1 Co (×2)", 0.0], ["I to 1 Co (×2)", 0.08]], "structure_Å": "Cl1 0.00 0.00 5.75; Si2 0.24 0.08 3.70; I3 -1.51 1.63 2.74; I4 2.48 0.88 3.02; I5 -0.14 -2.22 2.74; Co(s) -1.03 1.63 0.12; Co(s) 0.23 -1.92 0.12"}, "run_times": ["a search for a fragment's poses with the learned potential PET-MAD (95 atoms): 876 s on 16 vCPUs (AMD EPYC).", "relaxations with a learned potential, and not DFT (95 atoms): 19 s on one shared H100.", "rev-vdW-DF2 relaxation of a slab, 6 runs (90 to 95 atoms): 25 to 424 s each on 16 vCPUs (AMD EPYC, Intel Xeon).", "rev-vdW-DF2 single point on a slab, with a search for lower electronic states, 3 runs (90 to 95 atoms): 54 to 509 s each on 16 vCPUs (Intel Xeon).", "r²SCAN+rVV10 single point on a slab, with a search for lower electronic states, 2 runs (90 to 95 atoms): 201 to 262 s each on 16 vCPUs (AMD EPYC, Intel Xeon).", "optB88-vdW single point on a slab, with a search for lower electronic states, 2 runs (90 to 95 atoms): 44 to 86 s each on 16 vCPUs (AMD EPYC).", "RPBE single point on a slab, with a search for lower electronic states, 2 runs (90 to 95 atoms): 65 to 90 s each on 16 vCPUs (AMD EPYC, Intel Xeon).", "rev-vdW-DF2 force constants of an adsorbate by finite differences in the DFT code (95 atoms): 640 s on 16 vCPUs (Intel Xeon)."]}